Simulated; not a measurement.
{"formula": "La3SnSi", "space_group": "Cmmm", "property": "plasma frequency and Fermi velocity", "method": {"name": "r²SCAN", "program": "The DFT code and BoltzTraP2 26.3.1", "known_error": "In our tests on 28 metals, its plasma frequencies missed the measured ones by 13% in the median and were mostly too high, most of all in the magnets Fe and FeSn, at 1.7 and 2.6 times the measured."}, "notes": ["BoltzTraP2 interpolated the bands from 1995 irreducible k-points. The sums over the Fermi surface are at 300 K, without spin–orbit coupling. The plasma frequency is Drude's, unscreened. All electrons are taken to have one mean free path λ, which isn't calculated. Correlations that make electrons heavier are left out.", "These are the figures of the magnetic order that is given, and can change much with that order."], "caution": "The crystal's structure or ground state is in some doubt; see the notes after the results.", "structure": {"cell": {"a": 11.371, "b": 12.159, "c": 4.517}, "sites": [["La", "4e", 0.25, 0.25, 0], ["La", "4h", 0.1861, 0, 0.5], ["La", "4j", 0, 0.3396, 0.5], ["Sn", "4i", 0, 0.1246, 0], ["Si", "4g", 0.3923, 0, 0]], "relaxed_in": "r²SCAN", "starting_structure": "a calculated one, made by putting other elements into a structure from the Materials Project or the Crystallography Open Database and relaxing it with the learned potential PET-OMat"}, "values": {"plasma_frequency_eV": 1.57, "rms_fermi_velocity_1e5_m_per_s": 2.05, "resistivity_times_mean_free_path_1e-16_ohm_m2": 47.0, "lowest_plasma_frequency_eV": 1.54, "highest_plasma_frequency_eV": 1.62, "resistivity_times_mean_free_path_along_best_axis_1e-16_ohm_m2": 44.6, "resistivity_times_mean_free_path_along_worst_axis_1e-16_ohm_m2": 48.3}, "ground_state": {"method": "r²SCAN", "program": "dft", "energy_above_hull_meV_per_atom": 57, "magnetic_order": "antiferromagnetic"}, "notes_on_the_results": {"notes": ["The plasma frequency is 1.62 eV along b, 1.55 along a and 1.54 along c, with a root mean square of 1.57. On their own k-mesh, these sums have 0.70 states per eV and atom at the Fermi level.", "The resistivity times λ is 44.6 × 10⁻¹⁶ Ω m² along c, 48.1 along a and 48.3 along b, with a harmonic mean of 47.0.", "The remaining notes are on the crystal's structure and ground state.", "Only some starts reach its moments, and DFT often gives such a metal moments that the real one lacks, so this one's may not be real."]}, "run_times": {"this_property": ["r²SCAN single point with band energies, 10 runs (10 atoms, 288 k-points, spin-polarised): from 52 s (bands at 52 k-points) to 3.1 min (bands at 998 k-points) on 16 vCPUs (AMD EPYC), summing to 18 min.", "BoltzTraP2, band interpolation and Boltzmann transport, 5 runs (10 atoms, 16 bands): from 6 s (52 irreducible k-points) to 38 s (1,995 irreducible k-points) on 4 vCPUs (AMD EPYC), summing to 71 s.", "Together these used 4.8 vCPU-hours."]}}